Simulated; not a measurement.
{"formula": "MgTiO3", "space_group": "R3c", "property": "lattice thermal conductivity", "of": {"temperature_K": 300}, "method": {"name": "the phonons' Boltzmann equation with three-phonon, four-phonon and isotope scattering, and wave-like tunnelling between branches, on forces from r²SCAN", "program": "The DFT code, phono3py 4.13 and FourPhonon 1.3, with our own scripts for the force constants", "known_error": "In our test of r²SCAN near 300 K on 44 crystals that are bonded in three dimensions, it lay typically 13% above single crystals' measured values and 50% above polycrystals', and one in ten was off by a factor of 2."}, "notes": ["The crystal is taken as perfectly ordered, and any mixing of its elements on one kind of site, as in a solid solution, would usually lower the conductivity, and greatly if their masses differ widely.", "The conductivity is a mean over directions, for the perfect lattice as it is at 0 K, whether or not that survives to this temperature.", "The force constants were fitted to the forces in 142 randomly displaced supercells, with Born charges found by perturbation theory with r²SCAN.", "The strongest bonds set the cubic forces' share, which says little of a loosely held atom.", "The carriers' medians are weighted by the heat that each mode carries, and that of the free path needn't be the product of the other two. These medians follow whichever modes still carry the heat, so more scattering can raise them.", "Branches are counted from the lowest at each wavevector.", "The phonons' mesh has 1,089 wavevectors, and a listed mode's share of the heat is that of all its equivalent wavevectors together. The modes nearest Γ also stand for the longer waves that the mesh misses, so their shares, and those of the lowest frequencies, depend on the mesh.", "Tunnelling between branches is in the conductivity, and is left out of the shares of the heat and of the medians.", "The grains' walls are taken to scatter every phonon. The values by axis within one grain have the bulk crystal's tunnelling.", "Wavevectors q are in the reciprocal axes of the conventional cell.", "The remaining notes are on the crystal's structure and ground state.", "In a wide-gap oxide of Ti, V, Nb, Ta, Mo or W, the gap in r²SCAN is typically 0 to 15% below the measured edge of absorption, by our tests."], "caution": "The crystal's structure or ground state is in some doubt; see the notes after the results.", "structure": {"cell": {"a": 5.069, "c": 13.74}, "sites": [["Mg", "6a", 0, 0, 0], ["Ti", "6a", 0, 0, 0.2141], ["O", "18b", 0.0426, 0.3465, 0.2735]], "relaxed_in": "r²SCAN", "starting_structure": "a calculated one from the Materials Cloud three-dimensional crystals database, as copied in the data set Massive Atomic Diversity"}, "values": {"conductivity_W_per_m_K": 13, "conductivity_by_axis_W_per_m_K": {"a": 13, "b": 13, "c": 12}, "isotopically_pure_conductivity_W_per_m_K": 13, "conductivity_in_100_nm_grains_W_per_m_K": 8.5, "conductivity_by_axis_within_one_100_nm_grain_W_per_m_K": {"a": 8.6, "b": 8.6, "c": 8.2}, "frequency_below_which_heat_is_carried_in_100_nm_grains_cm-1": {"50%": 144, "90%": 318}, "percent_of_heat_by_the_lowest_three_branches_in_100_nm_grains": 73, "lattice_thermal_diffusivity_mm2_per_s": 4.2, "isochoric_heat_capacity_MJ_per_m3_K": 2.98, "heat_carriers": {"median_free_path_nm": 31, "median_speed_km_per_s": 4.8, "median_lifetime_ps": 5.8, "percent_of_heat_capacity_that_carries_half_the_heat": 1.1}, "frequency_below_which_heat_is_carried_cm-1": {"50%": 114, "90%": 273}, "percent_of_heat_by_frequency_cm-1": {"0 to 50": 8, "50 to 100": 36, "100 to 150": 24, "150 to 200": 15, "200 to 250": 8, "250 to 300": 3, "300 to 350": 3, "over 350": 5}, "percent_of_heat_by_branch": {"1": 23, "2": 31, "3": 28, "4": 4, "5": 3, "6": 2, "7 to 30": 10}, "modes_that_carry_the_most_heat": [{"branch": 3, "at": "q = (1/11, 0, 0)", "equivalent_wavevectors": 6, "frequency_cm-1": 64, "speed_km_per_s": 9.1, "lifetime_ps": 28, "percent_of_heat": 6.9}, {"branch": 2, "at": "q = (1/11, 0, 1/3)", "equivalent_wavevectors": 6, "frequency_cm-1": 54, "speed_km_per_s": 5.1, "lifetime_ps": 48, "percent_of_heat": 3.8}, {"branch": 1, "at": "q = (1/11, 0, 0)", "equivalent_wavevectors": 6, "frequency_cm-1": 34, "speed_km_per_s": 5.1, "lifetime_ps": 42, "percent_of_heat": 3.4}, {"branch": 3, "at": "q = (0, 0, 1/3)", "equivalent_wavevectors": 2, "frequency_cm-1": 69, "speed_km_per_s": 8.5, "lifetime_ps": 33, "percent_of_heat": 3.2}, {"branch": 2, "at": "q = (1/11, 0, 0)", "equivalent_wavevectors": 6, "frequency_cm-1": 35, "speed_km_per_s": 5.1, "lifetime_ps": 36, "percent_of_heat": 2.7}, {"branch": 1, "at": "q = (0, 1/11, 1/3)", "equivalent_wavevectors": 6, "frequency_cm-1": 52, "speed_km_per_s": 5.0, "lifetime_ps": 32, "percent_of_heat": 2.5}, {"branch": 3, "at": "q = (1/11, 0, 1/3)", "equivalent_wavevectors": 6, "frequency_cm-1": 95, "speed_km_per_s": 8.7, "lifetime_ps": 9.2, "percent_of_heat": 2.1}, {"branch": 2, "at": "q = (1/11, 1/11, 1/3)", "equivalent_wavevectors": 12, "frequency_cm-1": 73, "speed_km_per_s": 4.9, "lifetime_ps": 18, "percent_of_heat": 2.1}], "heat_capacity_weighted_anharmonic_linewidth_percent_of_frequency": 1.3, "cubic_forces_at_classical_thermal_displacements_percent_of_harmonic": 15, "four_phonon_percent_of_heat_carrying_phonons_scattering": 4, "tunnelling_percent_of_conductivity": 4}, "measured": ["Measured on MgTiO3 (R-3): thermal conductivity 6.7 W/(m K) (ceramic, 298 K, 1.7% porosity).", "Measured on MgTiO3 (R-3): thermal conductivity 7.53 W/(m K) (commercial dielectric ceramic grade)."], "ground_state": {"method": "r²SCAN", "program": "dft", "energy_above_hull_meV_per_atom": 21, "magnetic_order": "none"}, "notes_on_the_results": {"notes": ["The conductivity would be 4% higher without four-phonon scattering, and unchanged in the relaxation-time approximation.", "Our own correction for the longest sound waves, which phono3py's mesh samples poorly, gives 12% of the conductivity.", "Tunnelling isn't calculated again for the mean values without four-phonon scattering, with one isotope of each element and in grains, but is held at 0.52 W/(m K).", "By the fitted force constants, the lowest optical mode at Γ is 251 cm⁻¹, with 70% of its kinetic energy on O and 25% on Ti; and the lowest mode of the waves that double the cell, at q = (0, 0, 3/2), is 163 cm⁻¹, moving the atoms mostly perpendicular to c, with 42% of its kinetic energy on Ti, 36% on O and 22% on Mg.", "A separate calculation of its harmonic spectrum, by frozen waves, found no imaginary mode at its own wavevectors.", "The remaining notes are on the crystal's structure and ground state.", "The crystal lies 21 meV per atom above another structure of this formula, a measured one (COD 9003758) in space group R-3."]}, "run_times": {"this_property": ["Drawing of randomly displaced supercells: 2 s on 4 vCPUs (AMD EPYC).", "r²SCAN single point, 124 runs: from 8 s (30 atoms, 9 k-points) to 42 s (50 atoms, 9 k-points) on 4 vCPUs, summing to 38 min.", "r²SCAN single point, 22 runs (50 atoms, 12 k-points): 5 to 14 s each on 16 vCPUs (AMD EPYC), summing to 3.5 min.", "r²SCAN DFPT permittivity and Born charges with their ground state (10 atoms, 108 k-points, further k-points of its own for the field's response): 13 s on 4 vCPUs (AMD EPYC).", "phono3py and FourPhonon, phonon Boltzmann transport with three-phonon scattering and randomly sampled four-phonon processes, after a fit of force constants to given forces (10 atoms, 1,089 three-phonon q-points): 4.5 min on 16 vCPUs (Intel Xeon).", "Together these used 4.6 vCPU-hours."]}}